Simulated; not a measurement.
{"formula": "Li3Sb", "space_group": "P6_3/mmc", "property": "orbital make-up of the electronic states", "method": {"name": "r²SCAN, with Löwdin's projections of the states", "program": "our DFT code", "known_error": "In our tests on 61 crystals, our DFT code and VASP agreed within 0.05 eV on a centre and 1 point on a share nine times in ten, but another choice of orbitals often changes a share by 10 to 60% of itself, and typically moves a centre by 0.1 eV, or by 0.3 for an early metal's d and 0.7 for a metal's p."}, "notes": ["Our DFT code projects the states on free atoms' orbitals, made orthogonal by Löwdin's method, and our own script averages over energy, so counts and shares are approximate.", "A shell's centre is the mean energy of the middle 80% of its filled states, over all its element's atoms, and its marks are the means around their 10% and 90% points. Its count includes its share of the bonds, so a formally empty shell has one too.", "Energies are from the valence-band top, and states are counted down to −17 eV. A shell may have gaps between its marks, so its centre is a mean and needn't be a level. Weight in a distant band can pull a mark far out, and the centre too.", "The shares of the highest filled and the lowest empty state are means over any states that are degenerate with them. Those within 0.3 eV can differ, since a flatter band nearby can outweigh that state.", "These states are calculated without spin–orbit coupling, which would split Sb 5p.", "The remaining notes are on the crystal's structure and ground state.", "With spin–orbit coupling a gap in r²SCAN is usually too narrow, so it needn't be nearer the real one than the gap without."], "caution": "Some of these results are doubtful; see the notes after them.", "values": {"filled_shells": {"Sb 5s": {"electrons_per_atom": 1.6, "centre_eV": -8.61, "lower_mark_eV": -8.9, "upper_mark_eV": -7.5}, "Sb 5p": {"electrons_per_atom": 4.9, "centre_eV": -1.68, "lower_mark_eV": -2.9, "upper_mark_eV": -0.7}}, "shares_within_0.3_eV_of_the_valence_band_top_percent": {"Sb 5p": 96, "the rest": 4}, "shares_within_0.3_eV_of_the_conduction_band_bottom_percent": {"Sb 5p": 3, "the rest": 97}, "shares_of_the_highest_filled_state_percent": {"Sb 5p": 97, "the rest": 3}, "shares_of_the_lowest_empty_state_percent": {"the rest": 100}}, "structure": {"cell": {"a": 4.679, "c": 8.329}, "sites": [["Li", "2b", 0, 0, 0.25], ["Li", "4f", "1/3", "2/3", 0.5877], ["Sb", "2c", "1/3", "2/3", 0.25]], "relaxed_in": "r²SCAN", "starting_structure": "a measured one from the Crystallography Open Database"}, "ground_state": {"method": "r²SCAN", "program": "our DFT code", "energy_above_hull_meV_per_atom": 0, "magnetic_order": "none"}, "notes_on_the_results": {"notes": ["The rest of the states lies in shells that aren't named, such as most elements' outer s, or in no orbital, as between the atoms. At the conduction-band bottom it is so large that the named shells are a poor description. Most metals' empty p shells aren't projected on, so their neighbours' counts and shares take in part of that weight.", "The remaining notes are on the crystal's structure and ground state.", "Without spin–orbit coupling, a narrow gap in r²SCAN of a compound of Sb, Te, Hg or Tl can be too wide as well as too narrow."]}, "run_times": {"this_property": ["Our DFT code, r²SCAN single point with density of states (8 atoms, 196 k-points, 1,372-point k-mesh for the density of states): 5 s on 16 vCPUs (AMD EPYC)."]}}